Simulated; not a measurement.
{"formula": "Rb8CmO6", "space_group": "P-1", "property": "effective masses", "method": {"name": "r²SCAN+rVV10 without spin–orbit coupling or phonons, as the bare bands' conductivity masses, averaged over each edge's carriers at 300 K", "program": "The DFT code and BoltzTraP2 26.3.1"}, "notes": ["A carrier's mass is the harmonic mean over directions.", "The distance to the next band is the least at one k-point, among the states within 0.1 eV of the edge.", "A density-of-states mass is that of one band with both spins which would hold as many carriers.", "The moments are held in their order, which a real crystal may have lost at 300 K. Another order, even of nearly the same energy, can halve or double a heavy mass.", "In reality an actinide's 5f bands are much changed by spin–orbit coupling and by correlation, which are left out, so the figures for any edge that is made of them are only a rough guide.", "Coordinates of k are in the reciprocal axes of the conventional cell.", "The remaining notes are on the crystal's structure and ground state.", "Nearly all the compounds of Cm from which the hull is built are copies of like elements' compounds, so a missing competing phase is likelier than usual.", "A partly filled 5f shell has several states in r²SCAN, and a calculation can end in one that is up to 0.1 eV per atom above the lowest, with another gap and another ranking of the magnetic orders. An order of the 5f electrons can distort a crystal far more here than it really does: in our tests it strained a cubic one by 3.5%.", "The ground state's moments on curium are the spins alone, without the orbital moments that spin–orbit coupling brings. The real moments on curium, and their order, may be quite different, or they may vanish.", "r²SCAN puts the filled 5f levels of curium too high and the empty ones too low, so the real gap may be much wider than r²SCAN's, as it was by 1.5 to 2 eV in our tests of three dioxides.", "With spin–orbit coupling a gap in r²SCAN+rVV10 is usually too narrow, so it needn't be nearer the real one than the gap without.", "r²SCAN+rVV10 can choose the wrong magnetic order, or give one to a crystal that really has none."], "caution": "Some of these results are doubtful; see the notes after them.", "structure": {"cell": {"a": 7.049, "b": 7.172, "c": 8.497, "alpha": 65.26, "beta": 66.01, "gamma": 60.7}, "sites": [["Rb", "2i", 0.0875, 0.7611, 0.6646], ["Rb", "2i", 0.2515, 0.5144, 0.3437], ["Rb", "2i", 0.3269, 0.3569, 0.9933], ["Rb", "2i", 0.4809, 0.0961, 0.6814], ["Cm", "1a", 0, 0, 0], ["O", "2i", 0.0662, 0.3398, 0.8063], ["O", "2i", 0.209, 0.9386, 0.1577], ["O", "2i", 0.3293, 0.7879, 0.8057]], "relaxed_in": "r²SCAN+rVV10", "starting_structure": "a guess, made by putting other elements into another crystal's structure, with its cell estimated from like compounds, by learned potentials and a fit to DFT's volumes"}, "values": {"electron_mass_mₑ": 11, "electron_masses_by_direction_mₑ": {"at 19° from [101]": 6.8, "at 18° from [01−1]": 15, "at 15° from [1−1−1]": 18}, "electron_density_of_states_mass_mₑ": 4.9, "effective_density_of_conduction_states_at_300_K_per_cm3": 2.7e+20, "conduction_bottom_at": "near k = (0.27, 0.14, 0.27)", "distance_to_the_next_conduction_band_of_its_spin_eV": 0.77, "distance_to_the_conduction_bottom_of_the_other_spin_eV": 0.88, "hole_mass_mₑ": 14, "hole_masses_by_direction_mₑ": {"at 18° from the normal to the ac plane": 8.2, "at 21° from a": 16, "at 17° from c": 41}, "hole_density_of_states_mass_mₑ": 10, "effective_density_of_valence_states_at_300_K_per_cm3": 8e+20, "valence_top_at": "zone-boundary point k = (0, 0.5, 0.5)", "distance_to_the_next_valence_band_of_its_spin_eV": 0.0, "distance_to_the_valence_top_of_the_other_spin_eV": 0.57}, "ground_state": {"method": "r²SCAN+rVV10", "program": "dft", "energy_above_hull_meV_per_atom": 66, "magnetic_order": "ferromagnetic", "kind_of_order_is_decided_in_this_method": false}, "notes_on_the_results": {"notes": ["The gap of these bands, 0.64 eV, is well under HSE06's, 1.69, so their edges may be other states than the real ones, or have other shapes.", "The remaining notes are on the crystal's structure and ground state.", "The crystal's relaxation began in space group R-3 with 15 atoms in the primitive cell, and didn't keep that symmetry.", "The crystal's strongest bonds, judged by their lengths, formed layers before its relaxation, and now form a three-dimensional network.", "The magnetic order is undecided, since the lowest states are too close to rank with confidence. The spins lie 7.0 Å or more apart and hardly couple, so they would be paramagnetic at all but the lowest temperatures."], "on_the_method": {"known_error": "We have no test on magnets or on bands as narrow as its electrons' and holes', whose masses depend strongly on the functional, and whose real carriers often hop as small polarons."}}, "run_times": {"this_property": ["r²SCAN+rVV10 single point with band energies, 6 runs (15 atoms, 144 k-points, spin-polarised): from 45 s (bands at 1 k-point) to 2.5 min (bands at 320 k-points) on 16 vCPUs, summing to 9.7 min.", "BoltzTraP2, band interpolation and Boltzmann transport (15 atoms, 4 bands, 433 irreducible k-points): 7 s on 4 vCPUs (Intel Xeon).", "Together these used 2.6 vCPU-hours."]}}